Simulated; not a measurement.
{"step": "TiCl2* + H* → TiCl* + HCl*", "face": "C54-TiSi₂(111)", "about": "Part of a network of reactions for the thermal atomic layer deposition of TiSi2 on itself. The slab was cut from the crystal at rev-vdW-DF2's lattice (a = 4.805, b = 8.267, c = 8.541 Å), and is 6.9 Å thick, with its lowest 42% of atoms held and Si outermost. In rev-vdW-DF2 it had the lowest surface energy of 26 endings of 9 low-index faces that aren't polar, each in its smallest cell, at chemical potentials midway between those of the film's equilibria with its two neighbouring solids. In rev-vdW-DF2's tests of this slab with Cl, CO and an adatom, a finer k-mesh than the energies' moved an energy of adsorption by up to 0.01 eV (1.1%), a wider cell (where the site was the same) by 0.006 eV (0.5%), and more held layers by 0.04 eV (3.5%), where the percentages are of those energies' mean size. The film is taken to be this form of the crystal, though it may grow in another, or be amorphous.", "method": "Plane-wave PAW DFT in our DFT code. rev-vdW-DF2 made the structures and vibrations, from starts that learned potentials proposed, and r²SCAN+rVV10, optB88-vdW and RPBE are single points on those structures. optB88-vdW is close kin to rev-vdW-DF2, so their agreement shows little, and RPBE has no dispersion, so it binds large fragments too weakly. A star marks what is adsorbed. Each fragment is alone in its cell on a clean face, where a film that grows is crowded and rough. Energies are electronic, with no zero-point energy unless they say so. The slab is Ti24Si48, with its lowest 30 atoms held, in a cell of 1.36 nm² by 22.5 Å, with a dipole correction. Its k-mesh is 2×2 shifted for structures and 3×3 for energies, which are extrapolated from a Gaussian smearing of 0.2 eV. Each energy had a search for lower electronic states. rev-vdW-DF2's also tested for a magnet, and the other methods have spin only where it found one. Wavenumbers are with the slab held still, so by the reduced mass the stretch of a bond to one of its atoms is too low, by up to about half where that atom is much the lighter. Reactants and products are each at their lowest found, and apart, from runs that aren't among those timed here. Atoms count as bonded within 1.22 times the sum of their covalent radii plus 0.1 Å, and hollows of different stacking aren't told apart.", "search": "The learned potential PET-MAD began 18 scans and 40 guesses with the bonds half made, and refined the lowest, which it also tried at 24 other places. Another learned potential climbed from 32 copies of the lowest tops. DFT tried 3 of the lowest paths, and a lower one may exist. Moves between sites and conformers are taken to be faster than the step. One calculator jumped between all these structures, which is the likely cause of any warning on its trajectory's energy.", "known_errors": ["Against 15 barriers of small molecules on Ru, Rh, Ir and NiAl, derived from measurements (three are those of functionals that match molecular beams, one of them RPBE), the mean absolute error was 0.41 eV (46% of the mean size) in rev-vdW-DF2, 0.50 (55%) in r²SCAN+rVV10, 0.35 (39%) in optB88-vdW and 0.16 (18%) in RPBE. On average rev-vdW-DF2 put the 7 from the gas 0.56 eV (77%) too low, the 5 splittings on the surface 0.29 eV (31%) too low and the 3 recombinations 0.28 eV (22%) too high. In rev-vdW-DF2, 29 differences between them of over 0.2 eV (0.87 on average) were 58% off, and 86% had the right sign. So rev-vdW-DF2 missed our pass mark (0.2 eV and 25%, with differences under 50% off and 85% right in sign). RPBE met it. Trends between faces are barely tested. No measured case had a halogen, a precursor or a large ligand, or was on Mo or a silicide.", "In all 26 whole reactions that were checked against tabulated enthalpies (of metal halides, carbonyls and RuO₄), all four methods put the way from the gaseous precursor to the film too far uphill, by a mean 1.6 to 1.9 eV a molecule (47% to 57% of the mean size). Their spread doesn't show this error, and how it's shared among the steps is unknown.", "A random 162 steps were searched again on PET-MAD alone, about three times as hard and from another seed. In rev-vdW-DF2 its top was over 0.1 eV lower (about 14% of a typical barrier) in 24, and that much higher in 11. Only 10 of the lower ones were converged saddles that lead to the products, and those were at most 0.5 eV lower.", "As a test of the program alone, VASP made r²SCAN+rVV10 single points on the same structures for 1099 steps of smaller fragments without spin. Its barriers differed from our DFT code's by a mean 0.004 eV (0.6% of their mean size), and by at most 0.03."], "outcome": "The top is a saddle that was converged on DFT's forces, with a negative curvature along its mode. DFT relaxations from its two sides gave the structures before and after it. Those could stop at 0.05 eV/Å, so either may be a shelf and no true minimum.", "top_above_the_reactants_eV": {"rev-vdW-DF2": 1.45, "r²SCAN+rVV10": 1.54, "optB88-vdW": 1.48, "RPBE": 1.31, "range": "0.23 eV, 16% of their mean size (0.09 eV without RPBE)"}, "reaction_energy_eV": {"rev-vdW-DF2": 1.22, "r²SCAN+rVV10": 1.3, "optB88-vdW": 1.23, "RPBE": 0.85, "range": "0.45 eV, 39% of their mean size (0.08 eV without RPBE)", "signs": "agree"}, "rates": {"about": "By transition-state theory, at kT/h over the highest in free energy of the top and the two sides, with no tunnelling, diffusion or count of equivalent paths. Where two fragments meet, a constant is per site, and is to be multiplied by both coverages. The adsorbate's atoms vibrate harmonically on a rigid slab, with imaginary modes and those under 50 cm⁻¹ raised to that, which understates the entropy of what is loosely bound.", "°C": [200, 300, 400], "forward": {"rev-vdW-DF2_zero_point_change_to_the_top_eV": -0.09, "rev-vdW-DF2_prefactor_over_the_top_at_300_°C_per_s": "1.0e+13", "log10_rate_constant_per_s": {"rev-vdW-DF2": [-1.6, 1.0, 2.9], "r²SCAN+rVV10": [-2.5, 0.3, 2.3], "optB88-vdW": [-1.8, 0.8, 2.7], "RPBE": [0.0, 2.3, 3.9], "range": [2.5, 2.0, 1.6], "range_without_RPBE": [0.9, 0.7, 0.6]}}, "backward": {"rev-vdW-DF2_zero_point_change_to_the_top_eV": -0.09, "rev-vdW-DF2_prefactor_over_the_top_at_300_°C_per_s": "4.9e+11", "log10_rate_constant_per_s": {"rev-vdW-DF2": [10.1, 10.4, 10.6], "r²SCAN+rVV10": [10.1, 10.4, 10.6], "optB88-vdW": [10.0, 10.3, 10.5], "RPBE": [7.8, 8.5, 9.0], "range": [2.3, 1.9, 1.6], "range_without_RPBE": [0.1, 0.1, 0.1]}}}, "in_rev-vdW-DF2": {"apart": {"TiCl2*": "Ti to 4 Si and 2 Ti; Cl to 1 Ti", "H*": "H to 1 Si and 1 Ti", "TiCl*": "Ti to 4 Si and 2 Ti", "HCl*": "no bond to the slab"}, "along_the_path": {"before": {"eV_against_the_top_on_the_structures_mesh": -1.39, "parting_Ti1–Cl3_Å": 2.24, "forming_Cl3–H4_Å": 4.23, "bonded": "Ti to 4 Si and 2 Ti; Cl to 1 Ti; H to 1 Si and 1 Ti"}, "top": {"eV_against_the_top_on_the_structures_mesh": 0.0, "parting_Ti1–Cl3_Å": 3.72, "forming_Cl3–H4_Å": 1.55, "bonded": "Ti to 4 Si and 2 Ti; H to 1 Si"}, "after": {"eV_against_the_top_on_the_structures_mesh": -0.22, "parting_Ti1–Cl3_Å": 4.85, "forming_Cl3–H4_Å": 1.31, "bonded": "Ti to 4 Si and 2 Ti"}}, "at_the_top": {"bonds_to_the_slab_Å": {"Ti1–Si(s)": [2.56, 2.63, 2.71, 2.73], "Ti1–Ti(s)": [2.72, 3.4], "H4–Si(s)": [1.85]}, "own_bonds_Å": {"Ti1–Cl2": 2.21, "Cl3–H4": 1.55}, "bader_charge_e": 0.32, "bader_charges_e": {"Ti1": 1.29, "Cl2": -0.57, "Cl3": -0.45, "H4": 0.04}, "work_function_eV": {"clean": 4.68, "with_it": 5.24}, "d_band_centre_of_the_bonded_atoms_when_clean_eV": 1.08, "largest_move_of_a_slab_atom_Å": 0.22, "wavenumbers_cm-1": "451i 40 48 64 125 147 159 190 237 433 486 887", "structure_Å": "Ti1 0.00 0.00 0.77; Cl2 -0.20 -0.02 2.98; Cl3 3.43 -0.69 2.03; H4 4.10 -1.30 0.78; Ti(s) -0.07 0.06 -1.95; Ti(s) 2.90 -0.63 -0.89; Si(s) 1.66 1.63 -0.45; Si(s) -1.13 -2.13 -0.52; Si(s) -1.90 1.56 0.05; Si(s) 1.18 -2.31 0.01; Si(s) 4.84 -2.19 -0.67"}}, "run_times": ["a search for a fragment's poses with the learned potential PET-MAD (75 atoms): 422 s on 16 vCPUs (AMD EPYC).", "a search for a step's saddles with the learned potential PET-MAD (76 atoms): 1,746 s on 16 vCPUs (AMD EPYC).", "rev-vdW-DF2 search for a saddle and its ends in our DFT code, with the learned potential PET-MAD choosing the steps, 2 runs (76 atoms): 458 to 793 s each on 16 vCPUs (AMD EPYC).", "rev-vdW-DF2 relaxation of a slab in our DFT code (72 atoms): 25 s on 16 vCPUs (AMD EPYC).", "rev-vdW-DF2 single point on a slab in our DFT code, with a search for lower electronic states, 3 runs (72 to 76 atoms): 15 to 301 s each on 16 vCPUs (AMD EPYC).", "r²SCAN+rVV10 single point on a slab in our DFT code, with a search for lower electronic states, 2 runs (72 to 76 atoms): 68 to 163 s each on 16 vCPUs (AMD EPYC).", "optB88-vdW single point on a slab in our DFT code, with a search for lower electronic states, 2 runs (72 to 76 atoms): 23 to 39 s each on 16 vCPUs (AMD EPYC).", "RPBE single point on a slab in our DFT code, with a search for lower electronic states, 2 runs (72 to 76 atoms): 26 to 31 s each on 16 vCPUs (AMD EPYC).", "searches for saddles and their ends with a learned potential, and not DFT (76 atoms): 33 s on one shared H100.", "rev-vdW-DF2 force constants of an adsorbate by finite differences in our DFT code (76 atoms): 364 s on 16 vCPUs (AMD EPYC)."]}